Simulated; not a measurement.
{"formula": "SrScO(BO3)", "space_group": "Pnma", "property": "electronic permittivity and Born charges", "method": {"name": "HSE06 perturbation theory, with the ions held, on the structure from r²SCAN", "program": "dft", "known_error": "In our tests of HSE06 on 19 crystals without moments, the electronic permittivity was typically 2% from the measured one, and at worst 35% too low."}, "notes": ["The indices and the reflectance, at normal incidence, hold well below the gap and above the vibrations, and the polarisability is by Clausius and Mossotti's relation. A single permittivity is a mean over directions, and the single index and the reflectance follow from the mean electronic permittivity. The principal indices are listed lowest first, and the birefringence is their spread.", "Tensors have x along a and y in the plane of a and b, and a Born tensor is that of the atom at its site's listed position, with a row for each direction of the field. An element's sites are numbered in the structure's order.", "The structure's stability wasn't tested in HSE06.", "The remaining notes are on the crystal's structure and ground state.", "The gap in r²SCAN is typically 20 to 30% too narrow, by our tests."], "structure": {"cell": {"a": 10.746, "b": 3.389, "c": 9.623}, "sites": [["Sr", "4c", 0.0913, 0.25, 0.1544], ["Sc", "4c", 0.11, 0.25, 0.5596], ["B", "4c", 0.1954, 0.25, 0.8595], ["O", "4c", -0.007, 0.25, 0.3878], ["O", "4c", 0.0704, 0.25, 0.8845], ["O", "4c", 0.2435, 0.25, 0.7264], ["O", "4c", 0.2759, 0.25, 0.9734]], "relaxed_in": "r²SCAN", "starting_structure": "a guess, made by putting other elements into a known structure and scaling its cell"}, "values": {"electronic_permittivity": 3.14, "refractive_index": 1.77, "principal_refractive_indices": [1.759, 1.767, 1.793], "birefringence": 0.034, "reflectance_below_the_gap": 0.078, "electronic_polarisability_Å3_per_formula_unit": 8.72, "electronic_permittivity_tensor": [[3.22, 0, 0], [0, 3.09, 0], [0, 0, 3.12]], "born_charges_e": [{"site": "Sr", "mean": 2.52, "tensor": [[2.74, 0, -0.09], [0, 2.26, 0], [-0.18, 0, 2.57]]}, {"site": "Sc", "mean": 3.6, "tensor": [[3.44, 0, 0.43], [0, 4.23, 0], [0.4, 0, 3.12]]}, {"site": "B", "mean": 2.16, "tensor": [[2.9, 0, 0.25], [0, 0.55, 0], [0, 0, 3.02]]}, {"site": "O1", "mean": -2.3, "tensor": [[-2.07, 0, -0.16], [0, -2.73, 0], [-0.04, 0, -2.12]]}, {"site": "O2", "mean": -1.95, "tensor": [[-2.75, 0, 0.06], [0, -1.34, 0], [0.08, 0, -1.76]]}, {"site": "O3", "mean": -1.99, "tensor": [[-2.0, 0, 0], [0, -1.25, 0], [0.08, 0, -2.72]]}, {"site": "O4", "mean": -2.04, "tensor": [[-2.28, 0, -0.79], [0, -1.72, 0], [-0.67, 0, -2.12]]}]}, "ground_state": {"method": "r²SCAN", "program": "dft", "energy_above_hull_meV_per_atom": 31, "magnetic_order": "none"}, "run_times": {"this_property": ["HSE06 single point (28 atoms, 6 k-points): 19 s on 16 vCPUs (AMD EPYC).", "HSE06 DFPT permittivity and Born charges with their ground state (28 atoms, 6 k-points, further k-points of its own for the field's response): 68 s on 16 vCPUs (AMD EPYC).", "Together these used 23 vCPU-minutes."]}}